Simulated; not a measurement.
{"formula": "RuCuZnAl", "space_group": "Pmmm", "property": "Mössbauer parameters", "of": {"nucleus": "99Ru"}, "method": {"name": "r²SCAN", "program": "dft", "known_error": "In our tests its isomer shifts missed 11 measured ones by 0.06 mm/s on average, of a range of 1.9."}, "notes": ["The parameters are for atoms at rest. Velocities are for the γ ray of 89.4 keV. The coupling is eQVzz, for the excited level's tabulated quadrupole moment Q of +231 mb (Stone, IAEA, INDC(NDS)-0833, 2021).", "The isomer shift is against Ru metal, from the density at the nucleus by a straight line that is fitted to the measured shifts of 11 sites. Four of those are complex ions, which we calculated in salts of our own choice. We haven't compared this nucleus's calculated couplings with measured ones."], "values": {"sites": {"Ru": {"isomer_shift_mm_per_s": -0.52, "quadrupole_coupling_mm_per_s": 0.18, "Vzz_1e21_V_per_m2": 2.3, "asymmetry": 0.58, "Vzz_axis": "along b"}}}, "structure": {"cell": {"a": 3.124, "b": 4.004, "c": 4.14}, "sites": [["Ru", "1a", 0, 0, 0], ["Cu", "1g", 0, 0.5, 0.5], ["Zn", "1d", 0.5, 0, 0.5], ["Al", "1f", 0.5, 0.5, 0]], "relaxed_in": "r²SCAN", "starting_structure": "a calculated one from the Alexandria database"}, "ground_state": {"method": "r²SCAN", "program": "dft", "energy_above_hull_meV_per_atom": 58, "magnetic_order": "none"}, "notes_on_the_results": {"notes": ["By Löwdin's projections, Ru's d orbitals hold 7.86 electrons, and dxy + dx²−y² − (dxz + dyz)/2 − dz² is −0.02, with z along the axis of Vzz. These counts move charge from anions to cations, so they compare only between sites with like neighbours, and to about 0.03 electron. A positive imbalance makes Vzz more positive, but uneven p orbitals, which aren't counted, often outweigh it."]}, "run_times": {"this_property": ["r²SCAN single point with electric field gradients, 2 runs (4 atoms): 14 s (7,410 k-points) and 24 s (19,000 k-points) on 16 vCPUs (AMD EPYC).", "r²SCAN single point (4 atoms, 3,960 k-points): 17 s on 4 vCPUs (AMD EPYC).", "Together these used 11 vCPU-minutes."]}}